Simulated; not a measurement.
{"formula": "ScOs2", "space_group": "P6_3/mmc", "property": "relaxed structure and ground state", "method": {"name": "r²SCAN+rVV10", "program": "dft", "spin_orbit_shift_from": {"band gap": "r²SCAN+rVV10+SOC", "formation energy": "r²SCAN+rVV10+SOC"}, "in_general": "The crystal is relaxed with density functional theory in a plane-wave PAW code, using r²SCAN+rVV10, with spin. That is r²SCAN, a meta-GGA functional, with the nonlocal rVV10 term for dispersion forces. DFT starts from a learned potential's guess (PET-MAD or PET-OMat) where that lies near the starting structure, and from the starting structure too where the guess goes far. A few collinear magnetic orders are tried wherever a moment survives, and the relaxation keeps the starting symmetry unless such an order lowers it. All this is at 0 K, for perfectly ordered crystals, without zero-point energy, spin–orbit coupling or a Hubbard U."}, "structure": {"cell": {"a": 5.172, "c": 8.489}, "sites": [["Sc", "4f", "1/3", "2/3", 0.0671], ["Os", "2a", 0, 0, 0], ["Os", "6h", 0.8266, 0.6532, 0.25]], "relaxed_in": "r²SCAN+rVV10", "starting_structure": "a calculated one from the Materials Project", "before_relaxation": {"space_group": "P6_3/mmc", "cell": {"a": 5.177, "c": 8.597}, "sites": [["Sc", "4f", "1/3", "2/3", 0.067], ["Os", "2a", 0, 0, 0], ["Os", "6h", 0.8272, 0.6544, 0.25]]}}, "values": {"volume_Å3_per_atom": 16.39, "density_g_per_cm3": 14.37, "formation_energy_eV_per_atom": -0.394, "cohesive_energy_eV_per_atom": 7.53, "band_gap_eV": 0.0, "formation_energy_with_spin_orbit_eV_per_atom": -0.42, "band_gap_with_spin_orbit_eV": 0.0, "magnetic_order": "none"}, "notes_on_the_results": {"notes": ["Relaxed ScOs₂: space group P6_3/mmc, 12 atoms in the primitive cell, 16.39 Å³ per atom, 14.37 g/cm³", "Neighbours: Sc has 12 Os (6 at 3.02, 3 at 3.04 and 3 at 3.05 Å) and 4 Sc (1 at 3.11 and 3 at 3.20 Å). Os1 has 6 Os at 2.63 Å and 6 Sc at 3.04 Å [icosahedron]. Os2 has 6 Os (2 at 2.48, 2 at 2.63 and 2 at 2.69 Å) and 6 Sc (4 at 3.02 and 2 at 3.05 Å) [icosahedron].", "Formation energy: −0.394 eV per atom, from hcp Sc (space group P6_3/mmc, ferromagnetic in r²SCAN+rVV10, unlike the real metal; the moments lower it by about 40 meV per atom) and hcp Os (space group P6_3/mmc).", "Cohesive energy: 7.53 eV per atom, from free atoms. The elements' own are Sc 4.21, Os 8.60. The calculated values leave out spin–orbit coupling, which lowers the cohesive energy of this crystal by 0.20 eV per atom, to 7.33. That estimate combines the change in its formation energy with those in the elements' own cohesive energies.", "Magnetism: no moments. No lower state came from starting with parallel or opposed spins.", "Band gap (r²SCAN+rVV10): none, so it is a metal. The density of states at the Fermi level, averaged over about 0.1 eV, is 0.87 per eV per atom.", "In r²SCAN+rVV10 it is a metal with spin–orbit coupling and without it. The coupling raises the density of states at the Fermi level by 0.03 per eV per atom, to 0.90.", "In r²SCAN+rVV10 the coupling lowers the formation energy by 0.026 eV per atom, to −0.420."]}, "run_times": {"this_calculation": ["r²SCAN+rVV10 single point, 11 runs (12 atoms): from 6 s (240 k-points, light settings) to 14 s (600 k-points) on 4 vCPUs (AMD EPYC), summing to 1.9 min.", "r²SCAN+rVV10 single point, 7 runs (spin-polarised, light settings): from 9 s (12 atoms, 245 k-points) to 32 s (24 atoms, 120 k-points) on 16 vCPUs (AMD EPYC), summing to 1.9 min.", "r²SCAN+rVV10 relaxation, 2 runs (12 atoms): 8 s (245 k-points, 6 steps) and 11 s (600 k-points, 5 steps) on 16 vCPUs (AMD EPYC).", "r²SCAN+rVV10 single point with band energies (12 atoms, 320 k-points, bands at 125 k-points): 17 s on 16 vCPUs (Intel Xeon).", "r²SCAN+rVV10 single point with density of states (12 atoms, 144 k-points, 1,152-point k-mesh for the density of states): 21 s on 16 vCPUs (Intel Xeon).", "r²SCAN+rVV10+SOC single point with density of states (12 atoms, 144 k-points, 1,152-point k-mesh for the density of states): 42 s on 16 vCPUs (Intel Xeon).", "Together these used 64 vCPU-minutes."]}}